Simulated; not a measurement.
{"formula": "Fe2TaGa", "space_group": "Fm-3m", "property": "relaxed structure and formation energy", "method": {"name": "r²SCAN", "program": "dft", "known_error": "On magnetic metals in our tests, it missed measured formation enthalpies by 0.08 eV per atom and volumes by 2% on average. Its competing phases and elements may have used any of our builds. Put on one zero, their energies agreed within 0.13 meV per atom in nine of ten, but about one magnetic run in fifty ended in another state."}, "notes": ["A learned potential took the relaxation's first steps, and DFT finished it. No distortion of lower symmetry was looked for, except any that an order of spins or orbitals brings, so the crystal may be unstable against one.", "The values with spin–orbit coupling rest on a further run, with no atom moved and the spins started along c. All the others leave it out.", "The hull is built from a list of measured and predicted phases of these elements, in the same method. Most of those were relaxed by a learned potential and then loosely by DFT, which in a few left the potential's cell as it was.", "In our tests the cohesive energies of 22 transition metals missed by 0.4 eV per atom on average, and a compound carries its elements' errors in proportion.", "The states at the Fermi level are averaged over about 0.1 eV.", "Our list of phases has no other structure of this formula, so none was compared.", "The relaxed crystal is itself among the listed phases, one from the Materials Project.", "r²SCAN puts the magnetic metals Cr, Fe and Co too low in energy beside many of their compounds, so one that has been made can seem unstable, most of all where that element is among its competing phases. In our tests, the formation energies of CoSb, Co₂P, Zr₂Co, HfCo₂, FeGe, FeSi and Cr₃Si lay about 0.1 to 0.2 eV per atom above measured ones, but those of Pt's alloys with Cr or Fe (CrPt₃, FePt, FePt₃ and Fe₃Pt) lay about as far below.", "r²SCAN can give a metal moments that are too large, or that the real one lacks, and can choose the wrong order."], "caution": "Some of these results are doubtful; see the notes after them.", "structure": {"cell": {"a": 5.972}, "sites": [["Fe", "8c", 0.25, 0.25, 0.25], ["Ta", "4a", 0, 0, 0], ["Ga", "4b", 0.5, 0.5, 0.5]], "relaxed_in": "r²SCAN", "before_relaxation": {"source": "a calculated one from the Open Quantum Materials Database", "space_group": "Fm-3m", "cell": {"a": 5.907}, "sites": [["Fe", "8c", 0.25, 0.25, 0.25], ["Ta", "4a", 0, 0, 0], ["Ga", "4b", 0.5, 0.5, 0.5]]}}, "values": {"formation_energy_eV_per_atom": -0.151, "energy_above_hull_meV_per_atom": 56, "cohesive_energy_eV_per_atom": 5.18, "band_gap_eV": 0.0, "states_at_fermi_level_per_eV_per_atom": 0.4, "unenhanced_sommerfeld_coefficient_mJ_per_K2_per_mol_of_atoms": 0.94, "density_g_per_cm3": 11.3, "volume_Å3_per_atom": 13.31, "magnetic_order": "antiferromagnetic", "kind_of_order_is_decided_in_this_method": true, "net_moment_μB_per_formula_unit": 0.0, "formation_energy_with_spin_orbit_eV_per_atom": -0.152, "band_gap_with_spin_orbit_eV": 0.0, "states_at_fermi_level_with_spin_orbit_per_eV_per_atom": 0.41, "dimensions_of_bonding": 3, "is_polar": false, "nearest_neighbours_Å": {"Fe–Ga": 2.59, "Fe–Ta": 2.59}, "neighbours": {"Fe": "4 Ta at 2.59 Å, 4 Ga at 2.59 Å and 6 Fe at 2.99 Å", "Ta": "8 Fe at 2.59 Å and 6 Ga at 2.99 Å", "Ga": "8 Fe at 2.59 Å and 6 Ta at 2.99 Å"}, "lowest_mixture_of_other_formulas": [{"formula": "Fe3Ga", "space_group": "Pm-3m", "share_of_atoms": 0.417, "formation_energy_eV_per_atom": -0.126, "structure_is_from": "the Materials Project"}, {"formula": "Ta2Fe3Ga", "space_group": "P6_3/mmc", "share_of_atoms": 0.375, "formation_energy_eV_per_atom": -0.21, "structure_is_from": "Alexandria"}, {"formula": "Ta3Ga2", "space_group": "P4/mbm", "share_of_atoms": 0.208, "formation_energy_eV_per_atom": -0.364, "structure_is_from": "the Materials Project"}], "energy_above_that_mixture_meV_per_atom": 56}, "notes_on_the_results": {"notes": ["The formation energy is relative to ferromagnetic bcc Fe, bcc Ta and α-Ga.", "In its magnetic order, a distortion strains the crystal by up to 1.1%, which is averaged out in the structure that is given."]}, "run_times": {"relaxation_and_ground_state": ["The learned potential PET-OMat, first guess at the structure, which DFT may not use (4 atoms): 7 s on 4 vCPUs (AMD EPYC).", "r²SCAN single point, 17 runs: from 3 s (4 atoms, 1,024 k-points) to 37 s (8 atoms, 768 k-points, spin-polarised) on 4 vCPUs (AMD EPYC), summing to 2.9 min.", "r²SCAN relaxation, 2 runs (4 atoms, 5 steps): 8 s (7×7×7 k-mesh) and 11 s (9×9×9 k-mesh, spin-polarised) on 4 vCPUs (AMD EPYC).", "r²SCAN relaxation, 3 runs (8 atoms, spin-polarised, 6 steps): from 11 s to 13 s (both of those: 196 k-points) on 16 vCPUs (AMD EPYC), summing to 36 s.", "r²SCAN single point, 4 runs (4 atoms, spin-polarised, light settings): from 3 s (9×9×9 k-mesh) to 11 s (1,024 k-points) on 4 vCPUs (AMD EPYC), summing to 29 s.", "r²SCAN single point with band energies (8 atoms, 768 k-points, bands at 207 k-points, spin-polarised): 15 s on 16 vCPUs (AMD EPYC).", "r²SCAN single point with density of states (8 atoms, 245 k-points, 1,960-point k-mesh for the density of states, spin-polarised): 9 s on 16 vCPUs (AMD EPYC).", "r²SCAN+SOC single point with density of states (8 atoms, 245 k-points, 1,960-point k-mesh for the density of states): 34 s on 16 vCPUs (AMD EPYC).", "Together these used 40 vCPU-minutes."]}}